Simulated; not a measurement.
{"material": "amorphous Zr₀.₈Ba₀.₂O₁.₈ on GaN", "family": "amorphous insulators on GaN and silicon carbide", "design": {"channel": "GaN", "host": "Zr", "guest": "Ba", "share": 0.2, "nitrogen": 0}, "what": "one periodic stack of amorphous Zr₀.₈Ba₀.₂O₁.₈ and GaN(0001), with two interfaces", "formula": "Ba7Ga120Zr28H18N120O72", "method": "Quenched from the melt with the learned potential PET-MAD, and partly relaxed in r²SCAN with the channel's inner planes held. The barriers use this stack's line-up, HSE06 edges for the channel, and dielectric-dependent PBE0 edges for the vibrating glass. The channel is two mirrored halves, whose backs are capped with hydrogen and face each other across a gap.", "check_against_measurements": {"summary": "Barriers for holes were compared with 18 photoemission values from three groups, mostly of simple oxides on GaN. A change of insulator within one group's values was 0.63 eV off, against 1.03 eV for predicting no change, but among the metal oxides alone it was hardly better than predicting no change. Barriers for electrons failed the same check (1.6 eV off, no better than no change), and oxynitrides, the interface's own dipole and the other properties are unchecked.", "properties": {"barrier for holes": {"bar": "missed, with an error in a change of 0.63 eV, where 0.5 was allowed and predicting no change gives 1.03", "least_change_taken_as_resolved": "0.65 eV"}}, "failed": {"barrier for electrons": "an error in a change of 1.63 eV, against a bar of 0.50 and 1.60 for predicting no change"}}, "known_limit": "Against 12 measured cases on GaN and SiC, ten of this method's conduction edges were within about 0.8 eV, as often high as low. MgO's was about 3 eV too low, and that of an oxide of Al and Ti 1.5 eV too high. So a change in the barrier for electrons between insulators was no better than predicting none.", "caveats": ["By our own rule, a cell is partly crystallised if its cations' strongest Bragg peak is over half a perfect crystal's. Glassy ones have 0.15 to 0.4 of it, and some lie between.", "The hybrid's gaps of these glasses can miss those of real films by about 2 eV either way. Silica's is 9.9 eV against a measured 8.9 (Afanas'ev and Stesmans, 2000), and MgO's barriers on GaN are 2.3 eV for holes and 0.1 for electrons, against a measured 1.2 and 2.8 (Supardan and colleagues, 2019)."], "against_photoemission": "This very pair wasn't compared. In the check's ZrO₂ on GaN, the insulator's conduction edge over the channel's valence edge is 0.32 eV below one group's measured value, and the barrier for holes is 0.75 eV above one group's measured value. This design may miss by another amount.", "quench_ps": 13.8, "partly_crystallised": false, "strongest_bragg_peak_of_the_cations": 0.249, "barriers_ev": {"electrons": 1.693, "holes": 1.127}, "r2scan_gap_at_one_k_point_ev": 2.234, "largest_force_left_ev_angstrom": 0.084, "structure_from_learned_potential": {"lattice_angstrom": [[9.567, 5.524, 0.0], [-9.567, 5.524, 0.0], [0.0, 0.0, 45.408]], "sites_fractional": [["Ga", 0.0031, 0.5025, 0.6198], ["Ga", 0.1672, 0.8339, 0.6191], ["Ga", 0.0014, 0.0011, 0.6099], ["Ga", 0.1691, 0.3373, 0.6187], ["Ga", 0.336, 0.6692, 0.6187], ["Ga", 0.3354, 0.1681, 0.6161], ["Ga", 0.5014, 0.5017, 0.6202], ["Ga", 0.67, 0.8334, 0.6167], ["Ga", 0.499, 0.0029, 0.617], ["Ga", 0.6748, 0.3346, 0.6209], ["Ga", 0.8271, 0.6613, 0.6157], ["Ga", 0.8377, 0.1707, 0.6175], ["N", 0.1686, 0.6691, 0.6046], ["N", 0.3302, 0.9991, 0.603], ["N", 0.1676, 0.1701, 0.6029], ["N", 0.3351, 0.5006, 0.6043], ["N", 0.5029, 0.8377, 0.6039], ["N", 0.506, 0.3359, 0.6055], ["N", 0.6623, 0.6643, 0.6022], ["N", 0.8354, 0.003, 0.603], ["N", 0.6692, 0.1677, 0.6039], ["N", 0.8376, 0.4974, 0.6034], ["N", 0.999, 0.8318, 0.6042], ["N", 0.004, 0.337, 0.6041], ["Ga", 0.1668, 0.6663, 0.5614], ["Ga", 0.3328, 0.9993, 0.5605], ["Ga", 0.1685, 0.1693, 0.5596], ["Ga", 0.3343, 0.5005, 0.5613], ["Ga", 0.4998, 0.8337, 0.5609], ["Ga", 0.5026, 0.3353, 0.5617], ["Ga", 0.665, 0.6655, 0.5602], ["Ga", 0.8316, 0.0004, 0.5596], ["Ga", 0.6668, 0.1675, 0.5611], ["Ga", 0.8338, 0.498, 0.561], ["Ga", 0.0001, 0.8311, 0.56], ["Ga", 0.0009, 0.3346, 0.5612], ["N", 0.0, 0.5, 0.5466], ["N", 0.1667, 0.8333, 0.5466], ["N", 0.0, 0.0, 0.5466], ["N", 0.1667, 0.3333, 0.5466], ["N", 0.3333, 0.6667, 0.5466], ["N", 0.3333, 0.1667, 0.5466], ["N", 0.5, 0.5, 0.5466], ["N", 0.6667, 0.8333, 0.5466], ["N", 0.5, 0.0, 0.5466], ["N", 0.6667, 0.3333, 0.5466], ["N", 0.8333, 0.6667, 0.5466], ["N", 0.8333, 0.1667, 0.5466], ["Ga", 0.0, 0.5, 0.5035], ["Ga", 0.1667, 0.8333, 0.5035], ["Ga", 0.0, 0.0, 0.5035], ["Ga", 0.1667, 0.3333, 0.5035], ["Ga", 0.3333, 0.6667, 0.5035], ["Ga", 0.3333, 0.1667, 0.5035], ["Ga", 0.5, 0.5, 0.5035], ["Ga", 0.6667, 0.8333, 0.5035], ["Ga", 0.5, 0.0, 0.5035], ["Ga", 0.6667, 0.3333, 0.5035], ["Ga", 0.8333, 0.6667, 0.5035], ["Ga", 0.8333, 0.1667, 0.5035], ["N", 0.1667, 0.6667, 0.4894], ["N", 0.3333, 1.0, 0.4894], ["N", 0.1667, 0.1667, 0.4894], ["N", 0.3333, 0.5, 0.4894], ["N", 0.5, 0.8333, 0.4894], ["N", 0.5, 0.3333, 0.4894], ["N", 0.6667, 0.6667, 0.4894], ["N", 0.8333, 1.0, 0.4894], ["N", 0.6667, 0.1667, 0.4894], ["N", 0.8333, 0.5, 0.4894], ["N", 0.0, 0.8333, 0.4894], ["N", 1.0, 0.3333, 0.4894], ["Ga", 0.1667, 0.6667, 0.4463], ["Ga", 0.3333, 1.0, 0.4463], ["Ga", 0.1667, 0.1667, 0.4463], ["Ga", 0.3333, 0.5, 0.4463], ["Ga", 0.5, 0.8333, 0.4463], ["Ga", 0.5, 0.3333, 0.4463], ["Ga", 0.6667, 0.6667, 0.4463], ["Ga", 0.8333, 1.0, 0.4463], ["Ga", 0.6667, 0.1667, 0.4463], ["Ga", 0.8333, 0.5, 0.4463], ["Ga", 0.0, 0.8333, 0.4463], ["Ga", 1.0, 0.3333, 0.4463], ["N", 0.0, 0.5, 0.4322], ["N", 0.1667, 0.8333, 0.4322], ["N", 0.0, 0.0, 0.4322], ["N", 0.1667, 0.3333, 0.4322], ["N", 0.3333, 0.6667, 0.4322], ["N", 0.3333, 0.1667, 0.4322], ["N", 0.5, 0.5, 0.4322], ["N", 0.6667, 0.8333, 0.4322], ["N", 0.5, 0.0, 0.4322], ["N", 0.6667, 0.3333, 0.4322], ["N", 0.8333, 0.6667, 0.4322], ["N", 0.8333, 0.1667, 0.4322], ["Ga", 0.0, 0.5, 0.3891], ["Ga", 0.1667, 0.8333, 0.3891], ["Ga", 0.0, 0.0, 0.3891], ["Ga", 0.1667, 0.3333, 0.3891], ["Ga", 0.3333, 0.6667, 0.3891], ["Ga", 0.3333, 0.1667, 0.3891], ["Ga", 0.5, 0.5, 0.3891], ["Ga", 0.6667, 0.8333, 0.3891], ["Ga", 0.5, 0.0, 0.3891], ["Ga", 0.6667, 0.3333, 0.3891], ["Ga", 0.8333, 0.6667, 0.3891], ["Ga", 0.8333, 0.1667, 0.3891], ["N", 0.1667, 0.6667, 0.375], ["N", 0.3333, 1.0, 0.375], ["N", 0.1667, 0.1667, 0.375], ["N", 0.3333, 0.5, 0.375], ["N", 0.5, 0.8333, 0.375], ["N", 0.5, 0.3333, 0.375], ["N", 0.6667, 0.6667, 0.375], ["N", 0.8333, 1.0, 0.375], ["N", 0.6667, 0.1667, 0.375], ["N", 0.8333, 0.5, 0.375], ["N", 0.0, 0.8333, 0.375], ["N", 1.0, 0.3333, 0.375], ["H", 0.3333, 1.0, 0.3526], ["H", 0.1667, 0.1667, 0.3526], ["H", 0.3333, 0.5, 0.3526], ["H", 0.5, 0.8333, 0.3526], ["H", 0.6667, 0.6667, 0.3526], ["H", 0.6667, 0.1667, 0.3526], ["H", 0.8333, 0.5, 0.3526], ["H", 0.0, 0.8333, 0.3526], ["H", 1.0, 0.3333, 0.3526], ["Ga", 0.0015, 0.5022, 0.0077], ["Ga", 0.1694, 0.8339, 0.9962], ["Ga", 0.9995, 0.9978, 0.9984], ["Ga", 0.1652, 0.3278, 0.0007], ["Ga", 0.3313, 0.6645, 0.0013], ["Ga", 0.3346, 0.1693, 0.002], ["Ga", 0.5008, 0.4997, 0.0014], ["Ga", 0.6652, 0.8321, 0.9991], ["Ga", 0.4997, 0.0039, 0.9986], ["Ga", 0.666, 0.3341, 0.9988], ["Ga", 0.8322, 0.6699, 0.9994], ["Ga", 0.8324, 0.166, 0.9974], ["N", 0.1674, 0.6688, 0.0151], ["N", 0.3327, 0.9996, 0.0137], ["N", 0.1636, 0.1626, 0.0147], ["N", 0.331, 0.4963, 0.0148], ["N", 0.4994, 0.8355, 0.0127], ["N", 0.5027, 0.3355, 0.0151], ["N", 0.6656, 0.6681, 0.0147], ["N", 0.833, 0.9998, 0.013], ["N", 0.6689, 0.168, 0.0131], ["N", 0.8327, 0.5012, 0.0135], ["N", 0.0022, 0.8333, 0.0129], ["N", 0.9988, 0.332, 0.0134], ["Ga", 0.1685, 0.6694, 0.058], ["Ga", 0.3331, 0.9992, 0.0566], ["Ga", 0.1659, 0.1653, 0.0574], ["Ga", 0.3332, 0.4993, 0.0574], ["Ga", 0.5009, 0.8345, 0.0565], ["Ga", 0.5005, 0.3337, 0.0576], ["Ga", 0.6667, 0.6674, 0.0573], ["Ga", 0.8336, 0.9998, 0.0563], ["Ga", 0.667, 0.1666, 0.0563], ["Ga", 0.8311, 0.5001, 0.0576], ["Ga", 0.0012, 0.8339, 0.0561], ["Ga", 0.9995, 0.331, 0.0576], ["N", 0.0, 0.5, 0.0713], ["N", 0.1667, 0.8333, 0.0713], ["N", 0.0, 0.0, 0.0713], ["N", 0.1667, 0.3333, 0.0713], ["N", 0.3333, 0.6667, 0.0713], ["N", 0.3333, 0.1667, 0.0713], ["N", 0.5, 0.5, 0.0713], ["N", 0.6667, 0.8333, 0.0713], ["N", 0.5, 0.0, 0.0713], ["N", 0.6667, 0.3333, 0.0713], ["N", 0.8333, 0.6667, 0.0713], ["N", 0.8333, 0.1667, 0.0713], ["Ga", 0.0, 0.5, 0.1144], ["Ga", 0.1667, 0.8333, 0.1144], ["Ga", 0.0, 0.0, 0.1144], ["Ga", 0.1667, 0.3333, 0.1144], ["Ga", 0.3333, 0.6667, 0.1144], ["Ga", 0.3333, 0.1667, 0.1144], ["Ga", 0.5, 0.5, 0.1144], ["Ga", 0.6667, 0.8333, 0.1144], ["Ga", 0.5, 0.0, 0.1144], ["Ga", 0.6667, 0.3333, 0.1144], ["Ga", 0.8333, 0.6667, 0.1144], ["Ga", 0.8333, 0.1667, 0.1144], ["N", 0.1667, 0.6667, 0.1285], ["N", 0.3333, 1.0, 0.1285], ["N", 0.1667, 0.1667, 0.1285], ["N", 0.3333, 0.5, 0.1285], ["N", 0.5, 0.8333, 0.1285], ["N", 0.5, 0.3333, 0.1285], ["N", 0.6667, 0.6667, 0.1285], ["N", 0.8333, 1.0, 0.1285], ["N", 0.6667, 0.1667, 0.1285], ["N", 0.8333, 0.5, 0.1285], ["N", 0.0, 0.8333, 0.1285], ["N", 1.0, 0.3333, 0.1285], ["Ga", 0.1667, 0.6667, 0.1716], ["Ga", 0.3333, 1.0, 0.1716], ["Ga", 0.1667, 0.1667, 0.1716], ["Ga", 0.3333, 0.5, 0.1716], ["Ga", 0.5, 0.8333, 0.1716], ["Ga", 0.5, 0.3333, 0.1716], ["Ga", 0.6667, 0.6667, 0.1716], ["Ga", 0.8333, 1.0, 0.1716], ["Ga", 0.6667, 0.1667, 0.1716], ["Ga", 0.8333, 0.5, 0.1716], ["Ga", 0.0, 0.8333, 0.1716], ["Ga", 1.0, 0.3333, 0.1716], ["N", 0.0, 0.5, 0.1857], ["N", 0.1667, 0.8333, 0.1857], ["N", 0.0, 0.0, 0.1857], ["N", 0.1667, 0.3333, 0.1857], ["N", 0.3333, 0.6667, 0.1857], ["N", 0.3333, 0.1667, 0.1857], ["N", 0.5, 0.5, 0.1857], ["N", 0.6667, 0.8333, 0.1857], ["N", 0.5, 0.0, 0.1857], ["N", 0.6667, 0.3333, 0.1857], ["N", 0.8333, 0.6667, 0.1857], ["N", 0.8333, 0.1667, 0.1857], ["Ga", 0.0, 0.5, 0.2288], ["Ga", 0.1667, 0.8333, 0.2288], ["Ga", 0.0, 0.0, 0.2288], ["Ga", 0.1667, 0.3333, 0.2288], ["Ga", 0.3333, 0.6667, 0.2288], ["Ga", 0.3333, 0.1667, 0.2288], ["Ga", 0.5, 0.5, 0.2288], ["Ga", 0.6667, 0.8333, 0.2288], ["Ga", 0.5, 0.0, 0.2288], ["Ga", 0.6667, 0.3333, 0.2288], ["Ga", 0.8333, 0.6667, 0.2288], ["Ga", 0.8333, 0.1667, 0.2288], ["N", 0.1667, 0.6667, 0.2429], ["N", 0.3333, 1.0, 0.2429], ["N", 0.1667, 0.1667, 0.2429], ["N", 0.3333, 0.5, 0.2429], ["N", 0.5, 0.8333, 0.2429], ["N", 0.5, 0.3333, 0.2429], ["N", 0.6667, 0.6667, 0.2429], ["N", 0.8333, 1.0, 0.2429], ["N", 0.6667, 0.1667, 0.2429], ["N", 0.8333, 0.5, 0.2429], ["N", 0.0, 0.8333, 0.2429], ["N", 1.0, 0.3333, 0.2429], ["H", 0.3333, 1.0, 0.2653], ["H", 0.1667, 0.1667, 0.2653], ["H", 0.3333, 0.5, 0.2653], ["H", 0.5, 0.8333, 0.2653], ["H", 0.6667, 0.6667, 0.2653], ["H", 0.6667, 0.1667, 0.2653], ["H", 0.8333, 0.5, 0.2653], ["H", 0.0, 0.8333, 0.2653], ["H", 1.0, 0.3333, 0.2653], ["O", 0.0125, 0.828, 0.8665], ["Zr", 0.6733, 0.1391, 0.6846], ["Zr", 0.7258, 0.3729, 0.8005], ["Zr", 0.0935, 0.6698, 0.6939], ["O", 0.8631, 0.2796, 0.8031], ["Zr", 0.9822, 0.6651, 0.8402], ["O", 0.311, 0.6365, 0.9617], ["O", 0.6062, 0.2252, 0.8947], ["O", 0.2959, 0.0799, 0.9107], ["O", 0.2739, 0.3254, 0.9068], ["O", 0.1459, 0.3574, 0.8504], ["O", 0.7882, 0.835, 0.8338], ["O", 0.8082, 0.6666, 0.9599], ["O", 0.6957, 0.323, 0.6617], ["Zr", 0.6733, 0.4163, 0.8712], ["O", 0.1686, 0.3108, 0.9598], ["O", 0.8488, 0.1771, 0.658], ["O", 0.6444, 0.6407, 0.7091], ["Zr", 0.527, 0.7059, 0.6803], ["Zr", 0.8711, 0.6268, 0.75], ["O", 0.2856, 0.8352, 0.7078], ["O", 0.6702, 0.8319, 0.9573], ["O", 0.583, 0.9659, 0.8219], ["O", 0.3918, 0.6612, 0.8479], ["Ba", 0.84, 0.9602, 0.7183], ["O", 0.9066, 0.5143, 0.873], ["Zr", 0.6569, 0.6497, 0.9315], ["Zr", 0.5193, 0.2699, 0.7419], ["O", 0.2885, 0.9516, 0.817], ["O", 0.6921, 0.0197, 0.9022], ["O", 0.8447, 0.1608, 0.9569], ["O", 0.3432, 0.1907, 0.9615], ["Ba", 0.3103, 0.1297, 0.8554], ["O", 0.1552, 0.6675, 0.8277], ["O", 0.176, 0.8126, 0.9573], ["O", 0.7201, 0.4352, 0.729], ["Zr", 0.6393, 0.0822, 0.8645], ["Zr", 0.6898, 0.4969, 0.6863], ["O", 0.0015, 0.0065, 0.957], ["O", 0.5953, 0.4364, 0.7764], ["O", 0.4859, 0.414, 0.8607], ["Zr", 0.5306, 0.5771, 0.7494], ["O", 0.0261, 0.5065, 0.6607], ["Zr", 0.3649, 0.8235, 0.8296], ["Ba", 0.575, 0.6111, 0.8221], ["O", 0.1668, 0.8393, 0.6601], ["O", 0.8396, 0.2168, 0.7119], ["Zr", 0.7017, 0.0805, 0.7883], ["O", 0.3612, 0.6768, 0.6583], ["Zr", 0.9058, 0.8984, 0.7968], ["Zr", 0.192, 0.1984, 0.7531], ["Zr", 0.1807, 0.1482, 0.9318], ["O", 0.6926, 0.8216, 0.6558], ["Zr", 0.9092, 0.9409, 0.8683], ["Zr", 0.2037, 0.913, 0.7766], ["Zr", 0.3065, 0.2921, 0.6872], ["O", 0.4366, 0.6158, 0.7792], ["Zr", 0.3177, 0.487, 0.9394], ["O", 0.7701, 0.7359, 0.7657], ["Ba", 0.3927, 0.8212, 0.9211], ["O", 0.0583, 0.9919, 0.762], ["O", 0.3463, 0.8405, 0.7718], ["O", 0.4773, 0.61, 0.9082], ["O", 0.0936, 0.5087, 0.7148], ["O", 0.4889, 0.0376, 0.6568], ["O", 0.499, 0.0275, 0.9577], ["O", 0.384, 0.3749, 0.7366], ["O", 0.1683, 0.3281, 0.6597], ["O", 0.649, 0.3287, 0.9589], ["O", 0.0144, 0.7971, 0.8019], ["Ba", 0.1607, 0.5433, 0.7717], ["O", 0.7632, 0.5334, 0.8311], ["O", 0.0419, 0.0576, 0.8311], ["O", 0.7963, 0.8238, 0.9049], ["O", 0.6229, 0.2029, 0.7723], ["O", 0.8747, 0.0596, 0.7873], ["O", 0.4379, 0.6811, 0.7233], ["O", 0.4277, 0.9373, 0.8668], ["O", 0.3323, 0.1328, 0.7663], ["O", 0.2137, 0.5307, 0.9042], ["O", 0.4967, 0.514, 0.9605], ["O", 0.7867, 0.6122, 0.6531], ["O", 0.901, 0.5199, 0.7816], ["Zr", 0.3242, 0.4892, 0.8735], ["Zr", 0.8189, 0.9978, 0.9334], ["O", 0.646, 0.2509, 0.839], ["O", 0.1186, 0.2498, 0.7142], ["O", 0.6453, 0.9529, 0.7544], ["O", 0.4999, 0.313, 0.6974], ["Zr", 0.0056, 0.2221, 0.821], ["Ba", 0.9901, 0.7139, 0.9211], ["Ba", 0.9651, 0.3265, 0.8983], ["O", 0.8434, 0.1226, 0.853], ["O", 0.9091, 0.6475, 0.704], ["O", 0.1458, 0.2914, 0.7847], ["O", 0.4854, 0.4952, 0.662], ["Zr", 0.4615, 0.8722, 0.7331], ["O", 0.5054, 0.089, 0.7167], ["O", 0.3005, 0.1547, 0.6558], ["O", 0.7031, 0.5328, 0.906], ["Zr", 0.017, 0.3379, 0.6886], ["Zr", 0.3275, 0.0125, 0.6844], ["Zr", 0.4987, 0.1812, 0.9362], ["O", 0.9994, 0.0905, 0.9026], ["O", 0.244, 0.1051, 0.7098], ["O", 0.0813, 0.7418, 0.7473], ["O", 0.6028, 0.9265, 0.6959]]}, "structure_after_r2scan": {"lattice_angstrom": [[9.567, 5.524, 0.0], [-9.567, 5.524, 0.0], [0.0, 0.0, 45.408]], "sites_fractional": [["Ga", 0.0035, 0.5023, 0.62], ["Ga", 0.1673, 0.8337, 0.6194], ["Ga", 0.0018, 0.0011, 0.6104], ["Ga", 0.1692, 0.3371, 0.6188], ["Ga", 0.3362, 0.6688, 0.6189], ["Ga", 0.3351, 0.1677, 0.6165], ["Ga", 0.5008, 0.5008, 0.6205], ["Ga", 0.6699, 0.8329, 0.6169], ["Ga", 0.4993, 0.0028, 0.6172], ["Ga", 0.6753, 0.3344, 0.6211], ["Ga", 0.827, 0.6609, 0.6163], ["Ga", 0.8377, 0.1699, 0.6178], ["N", 0.1689, 0.6691, 0.6048], ["N", 0.3306, 0.9991, 0.6033], ["N", 0.1681, 0.1701, 0.603], ["N", 0.3352, 0.5006, 0.6043], ["N", 0.5029, 0.8374, 0.604], ["N", 0.5061, 0.3355, 0.6057], ["N", 0.6623, 0.6637, 0.6025], ["N", 0.8355, 0.0026, 0.6031], ["N", 0.6696, 0.1677, 0.6041], ["N", 0.8377, 0.4975, 0.6037], ["N", 0.9992, 0.8315, 0.6043], ["N", 0.0039, 0.3366, 0.6043], ["Ga", 0.1669, 0.6663, 0.5616], ["Ga", 0.3329, 0.9993, 0.5607], ["Ga", 0.1685, 0.1694, 0.5598], ["Ga", 0.3343, 0.5005, 0.5615], ["Ga", 0.4998, 0.8337, 0.5611], ["Ga", 0.5027, 0.3353, 0.5619], ["Ga", 0.665, 0.6654, 0.5605], ["Ga", 0.8316, 0.0004, 0.5598], ["Ga", 0.6669, 0.1675, 0.5612], ["Ga", 0.8339, 0.4982, 0.5612], ["Ga", 0.0, 0.831, 0.5603], ["Ga", 0.0009, 0.3346, 0.5613], ["N", 0.0, 0.5, 0.5466], ["N", 0.1667, 0.8333, 0.5466], ["N", 0.0, 0.0, 0.5466], ["N", 0.1667, 0.3333, 0.5466], ["N", 0.3333, 0.6667, 0.5466], ["N", 0.3333, 0.1667, 0.5466], ["N", 0.5, 0.5, 0.5466], ["N", 0.6667, 0.8333, 0.5466], ["N", 0.5, 0.0, 0.5466], ["N", 0.6667, 0.3333, 0.5466], ["N", 0.8333, 0.6667, 0.5466], ["N", 0.8333, 0.1667, 0.5466], ["Ga", 0.0, 0.5, 0.5035], ["Ga", 0.1667, 0.8333, 0.5035], ["Ga", 0.0, 0.0, 0.5035], ["Ga", 0.1667, 0.3333, 0.5035], ["Ga", 0.3333, 0.6667, 0.5035], ["Ga", 0.3333, 0.1667, 0.5035], ["Ga", 0.5, 0.5, 0.5035], ["Ga", 0.6667, 0.8333, 0.5035], ["Ga", 0.5, 0.0, 0.5035], ["Ga", 0.6667, 0.3333, 0.5035], ["Ga", 0.8333, 0.6667, 0.5035], ["Ga", 0.8333, 0.1667, 0.5035], ["N", 0.1667, 0.6667, 0.4894], ["N", 0.3333, 1.0, 0.4894], ["N", 0.1667, 0.1667, 0.4894], ["N", 0.3333, 0.5, 0.4894], ["N", 0.5, 0.8333, 0.4894], ["N", 0.5, 0.3333, 0.4894], ["N", 0.6667, 0.6667, 0.4894], ["N", 0.8333, 1.0, 0.4894], ["N", 0.6667, 0.1667, 0.4894], ["N", 0.8333, 0.5, 0.4894], ["N", 0.0, 0.8333, 0.4894], ["N", 1.0, 0.3333, 0.4894], ["Ga", 0.1667, 0.6667, 0.4463], ["Ga", 0.3333, 1.0, 0.4463], ["Ga", 0.1667, 0.1667, 0.4463], ["Ga", 0.3333, 0.5, 0.4463], ["Ga", 0.5, 0.8333, 0.4463], ["Ga", 0.5, 0.3333, 0.4463], ["Ga", 0.6667, 0.6667, 0.4463], ["Ga", 0.8333, 1.0, 0.4463], ["Ga", 0.6667, 0.1667, 0.4463], ["Ga", 0.8333, 0.5, 0.4463], ["Ga", 0.0, 0.8333, 0.4463], ["Ga", 1.0, 0.3333, 0.4463], ["N", 0.0, 0.5, 0.4322], ["N", 0.1667, 0.8333, 0.4322], ["N", 0.0, 0.0, 0.4322], ["N", 0.1667, 0.3333, 0.4322], ["N", 0.3333, 0.6667, 0.4322], ["N", 0.3333, 0.1667, 0.4322], ["N", 0.5, 0.5, 0.4322], ["N", 0.6667, 0.8333, 0.4322], ["N", 0.5, 0.0, 0.4322], ["N", 0.6667, 0.3333, 0.4322], ["N", 0.8333, 0.6667, 0.4322], ["N", 0.8333, 0.1667, 0.4322], ["Ga", 0.0, 0.5, 0.3891], ["Ga", 0.1667, 0.8333, 0.3891], ["Ga", 0.0, 0.0, 0.3891], ["Ga", 0.1667, 0.3333, 0.3891], ["Ga", 0.3333, 0.6667, 0.3891], ["Ga", 0.3333, 0.1667, 0.3891], ["Ga", 0.5, 0.5, 0.3891], ["Ga", 0.6667, 0.8333, 0.3891], ["Ga", 0.5, 0.0, 0.3891], ["Ga", 0.6667, 0.3333, 0.3891], ["Ga", 0.8333, 0.6667, 0.3891], ["Ga", 0.8333, 0.1667, 0.3891], ["N", 0.1667, 0.6667, 0.375], ["N", 0.3333, 1.0, 0.375], ["N", 0.1667, 0.1667, 0.375], ["N", 0.3333, 0.5, 0.375], ["N", 0.5, 0.8333, 0.375], ["N", 0.5, 0.3333, 0.375], ["N", 0.6667, 0.6667, 0.375], ["N", 0.8333, 1.0, 0.375], ["N", 0.6667, 0.1667, 0.375], ["N", 0.8333, 0.5, 0.375], ["N", 0.0, 0.8333, 0.375], ["N", 1.0, 0.3333, 0.375], ["H", 0.3333, 1.0, 0.3526], ["H", 0.1667, 0.1667, 0.3526], ["H", 0.3333, 0.5, 0.3526], ["H", 0.5, 0.8333, 0.3526], ["H", 0.6667, 0.6667, 0.3526], ["H", 0.6667, 0.1667, 0.3526], ["H", 0.8333, 0.5, 0.3526], ["H", 0.0, 0.8333, 0.3526], ["H", 1.0, 0.3333, 0.3526], ["Ga", 0.0014, 0.5025, 0.0074], ["Ga", 0.1679, 0.833, 0.9964], ["Ga", 0.9988, 0.9978, 0.9985], ["Ga", 0.1652, 0.3281, 0.0008], ["Ga", 0.3304, 0.6642, 0.0012], ["Ga", 0.3336, 0.169, 0.0019], ["Ga", 0.5, 0.5001, 0.0012], ["Ga", 0.6648, 0.8325, 0.9991], ["Ga", 0.4985, 0.0033, 0.9984], ["Ga", 0.6642, 0.3331, 0.9989], ["Ga", 0.8314, 0.67, 0.9992], ["Ga", 0.8319, 0.1661, 0.9977], ["N", 0.1671, 0.6686, 0.0153], ["N", 0.3322, 0.9998, 0.0138], ["N", 0.1631, 0.1626, 0.0148], ["N", 0.3307, 0.4965, 0.015], ["N", 0.4988, 0.8353, 0.0128], ["N", 0.5016, 0.3357, 0.0151], ["N", 0.665, 0.6683, 0.0147], ["N", 0.8325, 0.9999, 0.0132], ["N", 0.6679, 0.1676, 0.0133], ["N", 0.832, 0.5009, 0.0134], ["N", 0.0011, 0.8333, 0.0131], ["N", 0.9987, 0.3323, 0.0136], ["Ga", 0.1685, 0.6693, 0.058], ["Ga", 0.333, 0.9993, 0.0565], ["Ga", 0.1658, 0.1652, 0.0573], ["Ga", 0.3332, 0.4994, 0.0574], ["Ga", 0.5007, 0.8346, 0.0564], ["Ga", 0.5002, 0.3338, 0.0574], ["Ga", 0.6665, 0.6674, 0.0571], ["Ga", 0.8335, 0.9997, 0.0562], ["Ga", 0.6666, 0.1664, 0.0563], ["Ga", 0.8309, 0.5002, 0.0574], ["Ga", 0.0009, 0.8339, 0.056], ["Ga", 0.9996, 0.3311, 0.0575], ["N", 0.0, 0.5, 0.0713], ["N", 0.1667, 0.8333, 0.0713], ["N", 0.0, 0.0, 0.0713], ["N", 0.1667, 0.3333, 0.0713], ["N", 0.3333, 0.6667, 0.0713], ["N", 0.3333, 0.1667, 0.0713], ["N", 0.5, 0.5, 0.0713], ["N", 0.6667, 0.8333, 0.0713], ["N", 0.5, 0.0, 0.0713], ["N", 0.6667, 0.3333, 0.0713], ["N", 0.8333, 0.6667, 0.0713], ["N", 0.8333, 0.1667, 0.0713], ["Ga", 0.0, 0.5, 0.1144], ["Ga", 0.1667, 0.8333, 0.1144], ["Ga", 0.0, 0.0, 0.1144], ["Ga", 0.1667, 0.3333, 0.1144], ["Ga", 0.3333, 0.6667, 0.1144], ["Ga", 0.3333, 0.1667, 0.1144], ["Ga", 0.5, 0.5, 0.1144], ["Ga", 0.6667, 0.8333, 0.1144], ["Ga", 0.5, 0.0, 0.1144], ["Ga", 0.6667, 0.3333, 0.1144], ["Ga", 0.8333, 0.6667, 0.1144], ["Ga", 0.8333, 0.1667, 0.1144], ["N", 0.1667, 0.6667, 0.1285], ["N", 0.3333, 1.0, 0.1285], ["N", 0.1667, 0.1667, 0.1285], ["N", 0.3333, 0.5, 0.1285], ["N", 0.5, 0.8333, 0.1285], ["N", 0.5, 0.3333, 0.1285], ["N", 0.6667, 0.6667, 0.1285], ["N", 0.8333, 1.0, 0.1285], ["N", 0.6667, 0.1667, 0.1285], ["N", 0.8333, 0.5, 0.1285], ["N", 0.0, 0.8333, 0.1285], ["N", 1.0, 0.3333, 0.1285], ["Ga", 0.1667, 0.6667, 0.1716], ["Ga", 0.3333, 1.0, 0.1716], ["Ga", 0.1667, 0.1667, 0.1716], ["Ga", 0.3333, 0.5, 0.1716], ["Ga", 0.5, 0.8333, 0.1716], ["Ga", 0.5, 0.3333, 0.1716], ["Ga", 0.6667, 0.6667, 0.1716], ["Ga", 0.8333, 1.0, 0.1716], ["Ga", 0.6667, 0.1667, 0.1716], ["Ga", 0.8333, 0.5, 0.1716], ["Ga", 0.0, 0.8333, 0.1716], ["Ga", 1.0, 0.3333, 0.1716], ["N", 0.0, 0.5, 0.1857], ["N", 0.1667, 0.8333, 0.1857], ["N", 0.0, 0.0, 0.1857], ["N", 0.1667, 0.3333, 0.1857], ["N", 0.3333, 0.6667, 0.1857], ["N", 0.3333, 0.1667, 0.1857], ["N", 0.5, 0.5, 0.1857], ["N", 0.6667, 0.8333, 0.1857], ["N", 0.5, 0.0, 0.1857], ["N", 0.6667, 0.3333, 0.1857], ["N", 0.8333, 0.6667, 0.1857], ["N", 0.8333, 0.1667, 0.1857], ["Ga", 0.0, 0.5, 0.2288], ["Ga", 0.1667, 0.8333, 0.2288], ["Ga", 0.0, 0.0, 0.2288], ["Ga", 0.1667, 0.3333, 0.2288], ["Ga", 0.3333, 0.6667, 0.2288], ["Ga", 0.3333, 0.1667, 0.2288], ["Ga", 0.5, 0.5, 0.2288], ["Ga", 0.6667, 0.8333, 0.2288], ["Ga", 0.5, 0.0, 0.2288], ["Ga", 0.6667, 0.3333, 0.2288], ["Ga", 0.8333, 0.6667, 0.2288], ["Ga", 0.8333, 0.1667, 0.2288], ["N", 0.1667, 0.6667, 0.2429], ["N", 0.3333, 1.0, 0.2429], ["N", 0.1667, 0.1667, 0.2429], ["N", 0.3333, 0.5, 0.2429], ["N", 0.5, 0.8333, 0.2429], ["N", 0.5, 0.3333, 0.2429], ["N", 0.6667, 0.6667, 0.2429], ["N", 0.8333, 1.0, 0.2429], ["N", 0.6667, 0.1667, 0.2429], ["N", 0.8333, 0.5, 0.2429], ["N", 0.0, 0.8333, 0.2429], ["N", 1.0, 0.3333, 0.2429], ["H", 0.3333, 1.0, 0.2653], ["H", 0.1667, 0.1667, 0.2653], ["H", 0.3333, 0.5, 0.2653], ["H", 0.5, 0.8333, 0.2653], ["H", 0.6667, 0.6667, 0.2653], ["H", 0.6667, 0.1667, 0.2653], ["H", 0.8333, 0.5, 0.2653], ["H", 0.0, 0.8333, 0.2653], ["H", 1.0, 0.3333, 0.2653], ["O", 0.0067, 0.8302, 0.8661], ["Zr", 0.6734, 0.1382, 0.6848], ["Zr", 0.7239, 0.3724, 0.8006], ["Zr", 0.096, 0.6686, 0.6935], ["O", 0.862, 0.2779, 0.8037], ["Zr", 0.9791, 0.6668, 0.8403], ["O", 0.3072, 0.6344, 0.962], ["O", 0.6014, 0.2252, 0.8947], ["O", 0.2893, 0.0749, 0.9112], ["O", 0.2718, 0.3245, 0.9071], ["O", 0.1445, 0.354, 0.8505], ["O", 0.783, 0.8323, 0.8333], ["O", 0.8059, 0.6676, 0.9599], ["O", 0.6976, 0.3242, 0.6619], ["Zr", 0.6709, 0.4169, 0.8716], ["O", 0.1679, 0.3105, 0.9602], ["O", 0.8475, 0.1746, 0.6583], ["O", 0.6441, 0.6409, 0.7086], ["Zr", 0.5258, 0.7056, 0.6805], ["Zr", 0.8756, 0.6302, 0.7507], ["O", 0.2866, 0.8358, 0.7081], ["O", 0.6696, 0.8342, 0.9576], ["O", 0.5816, 0.9666, 0.8221], ["O", 0.3892, 0.6599, 0.8475], ["Ba", 0.8375, 0.9569, 0.7185], ["O", 0.9051, 0.5197, 0.8739], ["Zr", 0.6543, 0.6512, 0.9315], ["Zr", 0.5178, 0.2672, 0.7422], ["O", 0.2802, 0.9473, 0.8175], ["O", 0.6911, 0.0243, 0.9025], ["O", 0.8439, 0.1617, 0.9575], ["O", 0.3401, 0.1884, 0.9616], ["Ba", 0.3036, 0.1272, 0.8554], ["O", 0.152, 0.668, 0.8286], ["O", 0.1698, 0.8069, 0.9577], ["O", 0.7156, 0.4391, 0.7305], ["Zr", 0.6356, 0.0814, 0.8643], ["Zr", 0.692, 0.4967, 0.6869], ["O", 0.9992, 0.0054, 0.9573], ["O", 0.5872, 0.4294, 0.7778], ["O", 0.4826, 0.4142, 0.8613], ["Zr", 0.5321, 0.5747, 0.7492], ["O", 0.0261, 0.5055, 0.6608], ["Zr", 0.3632, 0.8232, 0.8289], ["Ba", 0.5716, 0.6066, 0.8215], ["O", 0.1673, 0.8392, 0.6603], ["O", 0.8396, 0.2173, 0.7121], ["Zr", 0.7006, 0.08, 0.7884], ["O", 0.3595, 0.6775, 0.6586], ["Zr", 0.9029, 0.8966, 0.7967], ["Zr", 0.1916, 0.1962, 0.7529], ["Zr", 0.1769, 0.1475, 0.9318], ["O", 0.6911, 0.8226, 0.656], ["Zr", 0.9009, 0.944, 0.8676], ["Zr", 0.2029, 0.9122, 0.7766], ["Zr", 0.3083, 0.2923, 0.6873], ["O", 0.434, 0.6099, 0.7787], ["Zr", 0.3151, 0.4863, 0.9391], ["O", 0.7661, 0.7323, 0.7659], ["Ba", 0.3812, 0.8173, 0.9205], ["O", 0.0567, 0.9901, 0.762], ["O", 0.3485, 0.841, 0.7729], ["O", 0.4747, 0.6099, 0.9084], ["O", 0.0971, 0.5082, 0.7146], ["O", 0.49, 0.0369, 0.657], ["O", 0.4938, 0.0238, 0.9577], ["O", 0.3835, 0.373, 0.7362], ["O", 0.1682, 0.3263, 0.6597], ["O", 0.6429, 0.3253, 0.9593], ["O", 0.0084, 0.7917, 0.8008], ["Ba", 0.1595, 0.5413, 0.7718], ["O", 0.7607, 0.5322, 0.8313], ["O", 0.0384, 0.0546, 0.8309], ["O", 0.7918, 0.8258, 0.9049], ["O", 0.622, 0.2018, 0.7725], ["O", 0.873, 0.0582, 0.7872], ["O", 0.4405, 0.6822, 0.7235], ["O", 0.4258, 0.9368, 0.8666], ["O", 0.3311, 0.1313, 0.7667], ["O", 0.2127, 0.5297, 0.9041], ["O", 0.4943, 0.5153, 0.9607], ["O", 0.7881, 0.6157, 0.6539], ["O", 0.8992, 0.5173, 0.7816], ["Zr", 0.3244, 0.4888, 0.8731], ["Zr", 0.8162, 0.0001, 0.9333], ["O", 0.6478, 0.2518, 0.8394], ["O", 0.1187, 0.2485, 0.7142], ["O", 0.6445, 0.9511, 0.7547], ["O", 0.5015, 0.3105, 0.6973], ["Zr", 0.0049, 0.2203, 0.8205], ["Ba", 0.988, 0.7243, 0.9203], ["Ba", 0.9653, 0.3293, 0.8967], ["O", 0.8424, 0.1157, 0.8531], ["O", 0.9102, 0.6412, 0.7046], ["O", 0.1447, 0.2889, 0.7846], ["O", 0.4823, 0.4933, 0.6621], ["Zr", 0.4614, 0.8715, 0.7335], ["O", 0.5063, 0.0884, 0.717], ["O", 0.2999, 0.1528, 0.6561], ["O", 0.6989, 0.5322, 0.9064], ["Zr", 0.018, 0.3365, 0.6887], ["Zr", 0.3285, 0.0124, 0.6846], ["Zr", 0.4947, 0.1784, 0.9362], ["O", 0.9957, 0.0905, 0.903], ["O", 0.2477, 0.106, 0.7105], ["O", 0.0845, 0.7412, 0.7475], ["O", 0.6025, 0.9264, 0.6963]]}, "definitions": "The barrier for holes is the channel's valence edge less the insulator's, and that for electrons is the insulator's conduction edge less the channel's. By our own rule, the glass's valence edge passes over one filled level for every 20 anions, which in oxides usually puts it 0.2 to 0.7 eV under the highest, and with nitrogen can put it further. Its conduction edge passes over up to as many empty levels that are spread over fewer than ten atoms.", "run_times": ["r²SCAN and HSE06 on the channel's crystal (4 atoms): 11 s on 16 vCPUs (Intel Xeon).", "melt, quench and vibrations of the glass with PET-MAD, 6 runs (98 atoms): 1,676 to 2,927 s each on 4 vCPUs (AMD EPYC).", "r²SCAN relaxation of the glass in the DFT code, 6 runs (98 atoms): 143 to 767 s each on 16 vCPUs (AMD EPYC, Intel Xeon).", "levels of the glass in the DFT code, once with HSE06 and twice with dielectric-dependent PBE0, 6 runs (98 atoms): 213 to 556 s each on 16 vCPUs (AMD EPYC, Intel Xeon).", "melt and quench of the insulator on the channel with PET-MAD, 10 runs (275 atoms): 570 to 2,862 s each on 16 vCPUs (AMD EPYC, Intel Xeon).", "r²SCAN relaxation of the stack in the DFT code, 10 runs (365 atoms): 287 to 977 s each on 16 vCPUs (AMD EPYC, Intel Xeon)."]}